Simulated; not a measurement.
{"formula": "VGa", "space_group": "P4/mmm", "property": "surface energy and work function", "of": {"face": "(1 0 0)", "termination": "half a plane of V, with Ga at 1.36 Å beneath it as cut"}, "method": {"name": "r²SCAN on a slab", "program": "dft", "known_error": "In our r²SCAN tests on four faces of Fe and Ni, work functions were 0.25 to 1.0 eV too low, and Fe's mean surface energy matched measurement; other magnets' are untested."}, "notes": ["The slab was started in the crystal's magnetic order, and no other was tried at the face.", "The surface stress is rough: in our test on one face of a metal, it went from 0.8 to 1.9 N/m with the mesh and the thickness.", "The moments are sizes, for each element's outermost atoms, however deep those lie. Each is within a sphere whose radius is about 0.4 of its atom's shortest bond, so a change in that bond at the face changes the value by that alone.", "The cut leaves half of one plane on each side, and a face that ends in a whole plane can have very different values.", "The cut breaks 38.0 V–Ga (2.73 Å), 9.5 Ga–Ga (2.73 Å) and 9.5 V–V (2.73 Å) bonds per nm², for the two new faces together.", "The slab is bare and stoichiometric. A learned potential (PET-OMat) chose its cut and starting positions, from which r²SCAN relaxed it. A reconstruction may have been missed, and no other thickness was tried.", "The remaining notes are on the crystal's structure and ground state.", "r²SCAN can give a metal moments that are too large, or that the real one lacks, and can choose the wrong order.", "r²SCAN's large moments on V made several metals' volumes over 5% too large in our tests."], "caution": "The crystal's structure or ground state is in some doubt; see the notes after the results.", "values": {"surface_energy_J_per_m2": 1.68, "work_function_eV": 4.04, "tensile_surface_stress_averaged_over_directions_N_per_m": 0.9, "outer_atoms_move_out_from_slab_middle_A": {"V": -0.39}, "moment_within_spheres_of_topmost_atoms_μB": {"V": 1.95}, "their_moment_within_spheres_in_the_crystal_μB": {"V": 1.75}}, "structure": {"cell": {"a": 2.726, "c": 3.866}, "sites": [["V", "1a", 0, 0, 0], ["Ga", "1d", 0.5, 0.5, 0.5]], "relaxed_in": "r²SCAN", "starting_structure": "a calculated one from the Alexandria database", "slab": {"atoms": 32, "thickness_A": 10.9, "surface_cell": {"a": 5.45, "b": 7.73, "gamma": 90.0}}}, "ground_state": {"method": "r²SCAN", "program": "dft", "energy_above_hull_meV_per_atom": 0, "magnetic_order": "antiferromagnetic"}, "notes_on_the_results": {"notes": ["Another cut of this face gives 1.85 J/m², as the mean of its two sides.", "The remaining notes are on the crystal's structure and ground state.", "Learned potentials relaxed some other structures of this formula and put them higher, and DFT didn't calculate them, so one may still be lower."]}, "run_times": {"this_property": ["The learned potential PET-OMat, first guess at the structure, which DFT may not use (4 atoms): 8 s on 4 vCPUs (Intel Xeon).", "The learned potential PET-OMat, screening and relaxations of candidate slabs, 3 runs (at most 96 atoms): from 22 s (1 face) to 1.9 min (12 faces) on 16 vCPUs, summing to 2.7 min.", "r²SCAN relaxation in a fixed cell, 4 runs (spin-polarised, cell with vacuum): from 10 s (12 atoms, 100 k-points, 4 steps) to 29 s (32 atoms, 35 k-points, 5 steps) on 16 vCPUs (AMD EPYC), summing to 86 s.", "r²SCAN single point, 5 runs (spin-polarised): from 16 s (12 atoms, 225 k-points, cell with vacuum) to 41 s (8 atoms, 1,680 k-points) on 16 vCPUs, summing to 2.5 min.", "r²SCAN single point, 3 runs (4 atoms, spin-polarised): from 27 s (3,456 k-points) to 53 s (3,600 k-points) on 4 vCPUs (Intel Xeon), summing to 2.1 min.", "Together these used 1.9 vCPU-hours.", "These runs were for 4 cuts of its faces together."]}}